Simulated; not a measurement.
{"material": "amorphous La₇₃Hf₂₇ oxynitride with 6% N", "nominal_atomic_percent": {"Hf": 10.44, "La": 28.21, "N": 3.68, "O": 57.67}, "how_its_cells_were_made": "The learned potential PET-MAD-S 1.6 cooled 6 melts of about 99 atoms (starting temperature 4200 to 4500 K) at 93 to 290 K/ps, with its pressure corrected to DFT's, to 45% of their starting temperature, and then to 300 K in a few ps. VASP, in r²SCAN+rVV10 without spin, then relaxed each glass's atoms and volume at 0 K. Springs kept the hot anions from pairing. So fast a quench leaves more disorder than a real glass has, and the composition may really crystallise or unmix.", "cell": "Number 3 of 6. One cell's values scatter about the glass's.", "atoms_in_the_cell": {"Hf": 10, "La": 28, "N": 4, "O": 56}, "structure": {"method": "A learned potential's quench, last relaxed in r²SCAN+rVV10 by our DFT code.", "cubic_cell_side_angstrom": 11.567, "positions_angstrom": {"Hf": [[2.93, 6.57, 9.34], [11.28, 10.25, 1.38], [4.67, 6.92, 0.46], [11.12, 7.8, 9.7], [8.83, 1.71, 11.5], [3.5, 0.37, 2.16], [6.39, 9.33, 5.94], [5.19, 6.64, 6.96], [4.03, 0.75, 5.07], [9.26, 2.45, 7.74]], "La": [[0.46, 2.08, 1.45], [7.15, 9.83, 1.58], [6.84, 8.35, 9.51], [6.8, 3.57, 5.56], [11.05, 11.44, 9.72], [6.56, 6.19, 3.15], [9.28, 5.89, 7.09], [5.53, 0.61, 10.94], [9.66, 9.91, 6.66], [9.02, 0.58, 3.91], [3.01, 9.6, 7.59], [3.22, 3.74, 11.34], [0.29, 2.22, 5.64], [3.53, 3.91, 7.38], [9.62, 4.16, 3.53], [6.43, 0.63, 7.72], [6.69, 4.39, 9.58], [9.74, 8.05, 3.56], [1.1, 6.66, 5.98], [3.55, 8.28, 3.56], [3.12, 4.16, 3.64], [2.57, 1.28, 8.77], [2.57, 9.6, 11.21], [11.44, 4.17, 9.76], [6.31, 2.79, 2.02], [1.06, 6.53, 1.49], [8.97, 6.09, 0.39], [1.16, 10.65, 4.32]], "N": [[10.83, 2.05, 3.49], [9.84, 3.62, 6.18], [0.06, 9.16, 11.34], [1.53, 11.31, 1.65]], "O": [[9.1, 7.46, 9.82], [1.38, 2.29, 10.62], [4.71, 5.56, 8.76], [7.02, 2.67, 11.14], [9.17, 4.17, 9.0], [10.88, 11.37, 5.4], [4.28, 7.99, 10.26], [4.85, 2.07, 6.35], [8.9, 1.1, 9.59], [0.31, 8.89, 2.87], [8.16, 7.7, 1.86], [1.7, 8.13, 9.24], [7.87, 4.69, 1.92], [8.47, 0.86, 6.58], [7.14, 2.88, 7.84], [5.5, 7.67, 5.09], [10.43, 7.7, 5.81], [10.44, 0.39, 0.38], [5.46, 4.11, 3.68], [1.81, 4.11, 5.75], [2.53, 1.64, 3.87], [10.72, 9.49, 8.58], [4.12, 1.91, 0.97], [5.45, 7.99, 2.01], [10.5, 6.12, 2.42], [5.32, 10.94, 5.94], [5.13, 1.05, 3.4], [2.24, 6.35, 3.8], [2.95, 8.01, 1.35], [2.85, 6.05, 11.28], [9.48, 10.2, 2.41], [4.46, 10.75, 0.89], [7.03, 6.34, 7.72], [10.09, 3.21, 0.26], [4.74, 5.12, 1.33], [7.86, 2.54, 3.82], [5.2, 8.6, 7.56], [7.48, 9.83, 7.54], [4.47, 11.34, 9.03], [1.73, 4.12, 1.7], [6.92, 10.16, 10.95], [11.3, 6.16, 11.05], [7.7, 0.77, 1.37], [2.46, 0.25, 6.41], [4.86, 4.98, 5.95], [6.51, 6.48, 11.07], [3.5, 10.61, 3.81], [2.13, 4.67, 9.1], [4.44, 2.62, 9.52], [3.09, 6.81, 7.23], [7.97, 9.55, 4.75], [8.13, 5.66, 4.8], [1.76, 10.92, 9.32], [11.37, 6.28, 8.21], [11.25, 1.87, 8.11], [2.01, 8.84, 5.6]]}}, "density": {"method": "The volume that VASP's r²SCAN+rVV10 gave after the learned potential's quench.", "known_error": "It was 4% from the measured density (root mean square) in 45 oxide glasses and dense films.", "g_per_cm3": 7.11}, "thermal_conductivity": {"method": "Calculated by the harmonic theory of Allen and Feldman, in r²SCAN+rVV10 without spin, by our plane-wave PAW DFT code. That relaxed the cell's atoms again at its volume, to 0.003 eV/Å, and found its force constants by perturbation theory, at 500 eV and Γ. They were interpolated to 4×4×4 wavevectors, with the long-ranged forces of the Born charges. A mode's diffusivity sums its couplings to the others by the heat flux, and we gave that sum's delta function a Gaussian's standard deviation of 0.87 meV, which is four spacings of the lower half of the modes. The modes have Bose–Einstein statistics, and the structure is frozen at every temperature. Anharmonicity, the long free paths of sound waves, any electrons' heat and a film's interfaces are left out.", "known_error": "It usually reads low, and it failed its check on films. For about 55 bulk oxide glasses at room temperature, it gave a median 0.8 of the measured value, and 0.65 to 1.1 for eight in ten. About a quarter of those were measured as diffusivities, which we multiplied by our own heat capacities. For 19 oxide and nitride films the median was 0.8 too, but that range was 0.5 to 1.6, and it predicted the changes between one laboratory's films no better than assuming none. In–Zn and In–Ga–Zn oxides read 0.45 to 0.75, and no oxide of Hf or Zr could be checked. Other temperatures are nearly unchecked, and the cold values can be much lower still, as Si₃N₄'s was at 100 K.", "at_300_k_w_per_m_k": 0.756, "along_x_y_and_z_at_300_k_w_per_m_k": [0.775, 0.739, 0.754], "by_temperature_w_per_m_k": {"100 K": 0.427, "150 K": 0.564, "200 K": 0.656, "250 K": 0.716, "300 K": 0.756, "400 K": 0.802, "500 K": 0.827, "600 K": 0.841}}, "dielectric_response": {"method": "Perturbation theory in r²SCAN+rVV10 by our DFT code, on a shifted 2×2×2 mesh, with the ions' part from the harmonic modes at Γ. One soft mode can dominate that part in a cell.", "known_error": "These weren't themselves checked against measurements. In 356 oxide cells both constants were a median 2% above those of a method in VASP, whose static constant erred by about 25% against measured oxides. That one was 1.6 to 1.8 times too high for five of nine films with much La or Zr, and only 0.4 to 0.6 of the four highest measured constants, those of Nb₂O₅, SrTa₂O₆, LaLuO₃ and a bismuth borate.", "electronic_dielectric_constant": 4.54, "static_dielectric_constant": 24.3, "mean_born_charges_e": {"Hf": 4.6, "La": 4.11, "N": -3.14, "O": -2.65}}, "notes_on_the_results": {"remarks": ["1 of the 6 melts showed Bragg peaks at first, and ended amorphous only when cooled again, faster."]}, "run_times": ["r²SCAN+rVV10 relaxation, perturbation theory with a field and Allen–Feldman sums in our DFT code (98 atoms): 825 s on 16 vCPUs (AMD EPYC)."]}